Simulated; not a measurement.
{"formula": "Pt3Ag", "space_group": "R-3m", "property": "plasma frequency and Fermi velocity", "method": {"name": "r²SCAN", "program": "The DFT code and BoltzTraP2 26.3.1", "known_error": "In our tests on 28 metals, its plasma frequencies missed the measured ones by 13% in the median and were mostly too high, most of all in the magnets Fe and FeSn, at 1.7 and 2.6 times the measured."}, "notes": ["BoltzTraP2 interpolated the bands from 1064 irreducible k-points. The sums over the Fermi surface are at 300 K, without spin–orbit coupling. The plasma frequency is Drude's, unscreened. All electrons are taken to have one mean free path λ, which isn't calculated. Correlations that make electrons heavier are left out."], "structure": {"cell": {"a": 2.769, "c": 28.272}, "sites": [["Pt", "3a", 0, 0, 0], ["Pt", "6c", 0, 0, 0.251], ["Ag", "3b", 0, 0, 0.5]], "relaxed_in": "r²SCAN", "starting_structure": "a calculated one from the Alexandria database"}, "values": {"plasma_frequency_eV": 6.83, "rms_fermi_velocity_1e5_m_per_s": 5.39, "resistivity_times_mean_free_path_1e-16_ohm_m2": 6.5, "lowest_plasma_frequency_eV": 4.08, "highest_plasma_frequency_eV": 7.85, "resistivity_times_mean_free_path_along_best_axis_1e-16_ohm_m2": 4.86, "resistivity_times_mean_free_path_along_worst_axis_1e-16_ohm_m2": 19.8}, "ground_state": {"method": "r²SCAN", "program": "dft", "energy_above_hull_meV_per_atom": 28, "magnetic_order": "none"}, "notes_on_the_results": {"notes": ["The plasma frequency is 7.85 eV in the ab plane and 4.08 along c, with a root mean square of 6.83. On their own k-mesh, these sums have 0.96 states per eV and atom at the Fermi level.", "The resistivity times λ is 4.86 × 10⁻¹⁶ Ω m² in the ab plane and 19.8 along c, with a harmonic mean of 6.50."]}, "run_times": {"this_property": ["r²SCAN single point with band energies, 4 runs (4 atoms, 784 k-points): from 11 s (bands at 140 k-points) to 19 s (bands at 320 k-points) on 4 vCPUs (AMD EPYC), summing to 63 s.", "r²SCAN single point with band energies (4 atoms, 784 k-points, bands at 1,064 k-points): 8 s on 16 vCPUs (AMD EPYC).", "BoltzTraP2, band interpolation and Boltzmann transport, 3 runs (4 atoms, 9 bands): from 15 s (140 irreducible k-points) to 23 s (1,064 irreducible k-points) on 4 vCPUs (AMD EPYC), summing to 55 s.", "Together these used 10 vCPU-minutes."]}}